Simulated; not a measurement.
{"formula": "CdBe4Te5", "space_group": "I-4m2", "property": "piezoelectric response", "method": {"name": "r²SCAN+rVV10, from the Berry phases and stresses of strained cells, the Born charges and the vibrations at Γ, at 0 K, with the response to a field in r²SCAN", "program": "dft", "known_error": "In our tests of r²SCAN on three crystals like wurtzite, d₃₃ was 2 to 20% from the measured one, and a soft crystal's coefficients, or those whose electrons' and atoms' parts largely cancel, can be much further off."}, "notes": ["The coefficients are the independent ones of one domain, in Voigt's notation, with x along a and y in the plane of a and b. e is for a held strain, and d for a free crystal.", "The values leave out spin–orbit coupling.", "The remaining notes are on the crystal's structure and ground state.", "The gap in r²SCAN+rVV10 is typically 20 to 30% too narrow, by our tests.", "With spin–orbit coupling a gap in r²SCAN+rVV10 is usually too narrow, so it needn't be nearer the real one than the gap without."], "caution": "Some of these results are doubtful; see the notes after them.", "structure": {"cell": {"a": 4.074, "c": 29.612}, "sites": [["Cd", "2a", 0, 0, 0], ["Be", "4e", 0, 0, 0.2033], ["Be", "4e", 0, 0, 0.3905], ["Te", "2c", 0, 0.5, 0.25], ["Te", "4f", 0, 0.5, 0.0637], ["Te", "4f", 0, 0.5, 0.6565]], "relaxed_in": "r²SCAN+rVV10", "starting_structure": "a calculated one, made by putting other elements into a structure from the Materials Project or the Crystallography Open Database and relaxing it with the learned potential PET-OMat"}, "values": {"largest_longitudinal_e_C_per_m2": 0.1, "largest_longitudinal_d_pC_per_N": 1.3, "largest_shear_d_pC_per_N": 3.1, "size_of_hydrostatic_d_pC_per_N": 0.0, "largest_longitudinal_g_mV_m_per_N": 15.8, "largest_thickness_coupling_k2_percent": 0.1, "largest_shear_thickness_coupling_k2_percent": 0.3, "largest_clamped_film_e31f_C_per_m2": 0.13, "largest_harvesting_figure_GPa": 0.2, "e_C_per_m2": {"e15": 0.07, "e31": 0.13}, "d_pC_per_N": {"d15": 1.7, "d31": 1.5}, "elastic_constants_GPa": {"C11": 106, "C12": 20.2, "C13": 40.9, "C33": 94.4, "C44": 37.4, "C66": 23.2}}, "ground_state": {"method": "r²SCAN+rVV10", "program": "dft", "energy_above_hull_meV_per_atom": 34, "magnetic_order": "none"}, "notes_on_the_results": {"notes": ["The longitudinal e is largest in size along (x, y, z) = (0.82, 0.00, 0.58), at +0.10 C/m². Of that, +0.67 comes from the electrons with the atoms held, and −0.57 from the atoms' shifts.", "A plate's most nearly longitudinal thickness vibration has a coupling k² of up to 0.1%, with the plate's normal along (x, y, z) = (0.81, 0.00, 0.59). Along it, the static permittivity with the cell held is 9.0, and the stiffness against stretching is 109 GPa. A shear thickness vibration's k² is up to 0.3%, with the normal along (x, y, z) = (0.49, 0.49, 0.72). Its motion is along (x, y, z) = (0.71, −0.71, 0.00), with an e of 0.10 C/m² in size and a stiffness at zero field of 40.1 GPa. The static permittivity along that normal is 8.9.", "In a film that its substrate holds in the plane, the transverse coefficient e₃₁,f, which is the charge on its faces for a stretch in the plane, is up to 0.13 C/m² in size, with the film's normal along c. With that normal, e₃₁,f is −0.13 C/m² for a stretch along (x, y, z) = (0.00, 1.00, 0.00), against +0.13 for one across that. Of the −0.13, −0.54 comes from the electrons with the atoms held, and +0.41 from the atoms' shifts, to which the vibration at 456 cm⁻¹ (94% Be, by kinetic energy) gives +0.22. The harvesting figure e₃₁,f²/ε is up to 0.2 GPa, with the normal along c, where the film's relative permittivity is 8.8.", "In size, the largest longitudinal d is 1.3 pC/N, along (x, y, z) = (0.82, 0.00, 0.58). The largest voltage coefficient g of a plate with electrodes on its faces, which is d over the free crystal's permittivity, both along its normal, is 15.8 mV m/N, along (x, y, z) = (0.81, 0.00, 0.58). The largest shear coefficient of any cut is 3.1 pC/N in size, with the field along c, and the shear in the plane normal to the field. The crystal isn't polar, so an equal pressure on all sides gives no polarisation.", "The electrons' and the atoms' parts largely cancel, so e and the figures that follow from it are rough."]}, "run_times": {"this_property": ["r²SCAN+rVV10 finite-difference Γ-point phonons with their ground state (10 atoms, 81 k-points): 66 s on 16 vCPUs (AMD EPYC).", "r²SCAN DFPT permittivity and Born charges with their ground state (10 atoms, 81 k-points, further k-points of its own for the field's response): 41 s on 16 vCPUs (AMD EPYC).", "r²SCAN+rVV10 single point with Berry-phase polarisation, 3 runs (10 atoms, 6×6×6 k-mesh): 51 to 70 s each on 4 vCPUs (AMD EPYC), summing to 3.0 min.", "r²SCAN+rVV10 single point with Berry-phase polarisation, 2 runs (10 atoms, 6×6×6 k-mesh): 39 to 50 s each on 16 vCPUs (AMD EPYC).", "Together these used 64 vCPU-minutes."]}}